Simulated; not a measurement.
{"formula": "V2MnPd8", "space_group": "C2/m", "property": "magnetocrystalline anisotropy and orbital moments", "method": {"name": "r²SCAN with spin–orbit coupling, in the projected form, by second variation, summed by tetrahedra, without the spins' canting", "program": "dft", "known_error": "On 20 ferromagnetic metals in our tests, given their measured structures and orders, it had the measured easy direction for 16 and the anisotropy constant within a factor of two for 10, but another order can reverse its sign. r²SCAN has no unique form for spins that can tilt. On 60 random magnets with small cells, in the DFT code but with smearing, older PAW data and coarser k-meshes, the spin–orbit part in its multicollinear form, which we trust less, differed from the projected form's by a median of 21%, and had the other sign for 6."}, "notes": ["In the calculated order, spins are parallel out to 2.89 Å, and opposed in all of the Mn–V pairs at 3.84 Å and in none of the Mn–Mn pairs at 3.94 Å. The real crystal's pattern can be another.", "Spin–orbit coupling is added to the collinear state by second variation. In r²SCAN the spin moments within atomic spheres are V −1.67, Mn 4.15, Pd2 0.09, Pd4 0.06 μB. The magnetic atoms are taken to be those of V and Mn.", "The anisotropy is for 0 K, and includes the dipolar energy. We haven't tested the orbital moments against measurements.", "An element's sites are numbered as they come in the structure.", "The remaining notes are on the crystal's structure and ground state.", "r²SCAN can give a metal moments that are too large, or that the real one lacks, and can choose the wrong order."], "values": {"anisotropy_constant_MJ_per_m3": 0.36, "anisotropy_energy_meV_per_magnetic_atom": 0.12, "easy_axis": "[−0.05 0 1]", "hard_axis": "b", "direction_is_clear_of_the_k_point_error": true, "orbital_moments_μB": {"spins along [−0.05 0 1]": {"V": 0.022, "Mn": 0.015, "Pd1": -0.011, "Pd2": 0.015, "Pd4": 0.003}, "spins along [1 0 0.85]": {"V": 0.006, "Mn": 0.017, "Pd1": -0.007, "Pd2": 0.018, "Pd4": 0.005}}}, "structure": {"cell": {"a": 13.871, "b": 3.944, "c": 6.159, "beta": 106.25}, "sites": [["V", "4i", 0.2758, 0, 0.3538], ["Mn", "2a", 0, 0, 0], ["Pd", "4i", 0.098, 0, 0.4579], ["Pd", "4i", 0.1809, 0, 0.9172], ["Pd", "4i", 0.3564, 0, 0.8014], ["Pd", "4i", 0.4545, 0, 0.2702]], "relaxed_in": "r²SCAN", "starting_structure": "a calculated one from the Alexandria database"}, "ground_state": {"method": "r²SCAN", "program": "dft", "energy_above_hull_meV_per_atom": 28, "magnetic_order": "ferrimagnetic"}, "notes_on_the_results": {"notes": ["The easiest direction is [−0.05 0 1]. Spins along [1 0 0.85] cost 0.120 meV per magnetic atom more, and along b, the hardest, 0.280. The barrier between the first two is K = 0.357 MJ/m³, to within about 0.039 from the k-points and how they are summed.", "In meV per magnetic atom, the energy along [1 0 0.85] less that along [−0.05 0 1] is made of +0.074 from spin–orbit coupling in second variation with smearing, +0.022 from removing the smearing and +0.024 from the dipolar fields between the atoms (without a sample's shape). Half the change in each element's spin–orbit energy is V −0.045, Mn −0.010, Pd +0.120. That splits what two elements cause together equally between them, and would add up to the first part if second order were exact.", "Orbital moments are means over a site's atoms, projected on orthogonalised (Löwdin) atomic orbitals, in second variation, and positive where parallel to the atom's spin.", "The dipolar part is summed over the spin density of the run without spin–orbit coupling. It leaves out each atom's field on itself, taking an atom to be all the points that lie nearest to it.", "In its projected form, r²SCAN sees the spin density only along the direction that is being tested, so a tilt of the spins away from that direction has no exchange field. Symmetry lets the spins cant when they lie along some of these directions. The projected form leaves out the energy of that canting, which can exceed the whole anisotropy, and reverse its sign.", "The finest k-mesh has 2,160 points. The directions' energies are summed on it by tetrahedra, which have no smearing but converge more slowly with the k-mesh. The density, the spin and orbital moments and the elements' shares have a Gaussian smearing of 0.1 eV. The PAW data and the cutoff, of 528 eV, are the defaults of the DFT code."]}, "run_times": {"this_property": ["r²SCAN single point (11 atoms, 270 k-points, spin-polarised): 36 s on 8 vCPUs (Intel Xeon).", "NumPy and SciPy, dipolar sum over the spin density: 4 s on 8 vCPUs (Intel Xeon).", "r²SCAN single point with force-theorem magnetic anisotropy, continued from the converged state (11 atoms, 270 k-points, 2,160-point k-mesh for the non-self-consistent bands, spin-polarised): 5.5 min on 8 vCPUs (Intel Xeon).", "Together these used 49 vCPU-minutes."]}}